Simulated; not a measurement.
{"formula": "LaCrN3", "space_group": "C2/c", "property": "elastic stiffness", "method": {"name": "r²SCAN, from the stresses under small strains with the atoms relaxed, at 0 K", "program": "dft", "known_error": "In our tests of r²SCAN on semiconductors and insulators without moments, the bulk modulus was typically 6% from the measured one (167 crystals), and the shear modulus 4%, mostly too high (57)."}, "notes": ["The remaining notes are on the crystal's structure and ground state.", "The gap in r²SCAN is typically 20 to 30% too narrow, by our tests."], "caution": "Some of these results are doubtful; see the notes after them.", "values": {"bulk_modulus_GPa": null, "shear_modulus_GPa": null, "young_modulus_GPa": null, "poisson_ratio": null, "elastically_stable": null, "elastic_constants_GPa": null, "density_g_per_cm3": 5.21}, "structure": {"cell": {"a": 10.166, "b": 10.211, "c": 5.954, "beta": 106.12}, "sites": [["La", "4e", 0, 0.0974, 0.25], ["La", "4e", 0, 0.6638, 0.25], ["Cr", "8f", 0.214, 0.4132, 0.2583], ["N", "8f", 0.1168, 0.1141, 0.6626], ["N", "8f", 0.1335, 0.2777, 0.1596], ["N", "8f", 0.1618, 0.478, 0.5122]], "relaxed_in": "r²SCAN", "starting_structure": "a calculated one from the Materials Project"}, "ground_state": {"method": "r²SCAN", "program": "dft", "energy_above_hull_meV_per_atom": 156, "magnetic_order": "none"}, "notes_on_the_results": {"notes": ["A strain of about 1% moves atoms by up to 0.20 Å, too far for the stresses to be taken as linear in it, so there are no reliable elastic constants. The crystal is very soft along that motion, or unstable. Atoms of the site La1, counting that element's sites in the structure's order, move furthest, one of them roughly along a, under the strain ε₅ = +1.5%, ε₆ = −1.5% (x along a and y in the plane of a and b).", "A linear fit to the stresses all the same gives, in GPa, C₁₁ = 134, C₁₂ = 82.7, C₁₃ = 79.7, C₂₂ = 153, C₂₃ = 72.8, C₃₃ = 279, C₄₄ = 33.5, C₅₅ = 46.1, C₆₆ = −19.5, C₁₅ = 7.3, C₂₅ = −3.6, C₃₅ = 56.3, C₄₆ = 19.0 (atoms relaxed under strains of about 1%, x along a and y in the plane of a and b). By those the crystal would be mechanically unstable, but such a fit can't show that it is. These numbers may be far off, and don't count as results."]}, "run_times": {"this_property": ["r²SCAN relaxation in a fixed cell for the elastic constants, 8 runs (20 atoms, 60 k-points): from 16 s (6 steps) to 33 s (8 steps) on 16 vCPUs (AMD EPYC), summing to 3.2 min."]}}